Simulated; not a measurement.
{"formula": "Zr6OS", "space_group": "R-3", "property": "Bader charges", "method": {"name": "r²SCAN, with Bader's analysis of the density", "program": "our DFT code", "known_error": "In our tests on over 100 crystals, our DFT code's and VASP's mean charges of an element differed by 0.01 e in the median, and by about 0.3 e at most, in perchlorates, where our DFT code's match a calculation with all the electrons."}, "notes": ["A Bader charge is not an oxidation state: in a salt it's usually smaller, and in an alloy it also counts how the atoms share the space.", "Our own script averages the atoms' charges, and gives any maximum of the density on a bond between two like atoms of a non-metal or metalloid to those atoms.", "Electrons between the atoms, as in an electride, count as an atom's unless the density has a maximum there."], "structure": {"cell": {"a": 5.797, "c": 16.394}, "sites": [["Zr", "18f", 0.0045, 0.3462, 0.5897], ["O", "3a", 0, 0, 0], ["S", "3b", 0, 0, 0.5]], "relaxed_in": "r²SCAN", "starting_structure": "a calculated one from the Alexandria database"}, "values": {"mean_charges_e": {"Zr": 0.57, "O": -1.52, "S": -1.9}, "mean_basin_volumes_Å3": {"Zr": 21.4, "O": 10.3, "S": 20.3}}, "ground_state": {"method": "r²SCAN", "program": "our DFT code", "energy_above_hull_meV_per_atom": 56, "magnetic_order": "none"}, "run_times": {"this_property": ["Our DFT code, r²SCAN single point with Bader charges (8 atoms, 675 k-points): 34 s on 4 vCPUs (AMD EPYC)."]}}